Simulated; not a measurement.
{"formula": "NaLiGe4O9", "space_group": "Pca2_1", "property": "orbital make-up of the electronic states", "method": {"name": "r²SCAN, with Löwdin's projections of the states", "program": "our DFT code", "known_error": "In our tests on 61 crystals, our DFT code and VASP agreed within 0.05 eV on a centre and 1 point on a share nine times in ten, but another choice of orbitals often changes a share by 10 to 60% of itself, and typically moves a centre by 0.1 eV, or by 0.3 for an early metal's d and 0.7 for a metal's p."}, "notes": ["Our DFT code projects the states on free atoms' orbitals, made orthogonal by Löwdin's method, and our own script averages over energy, so counts and shares are approximate.", "A shell's centre is the mean energy of the middle 80% of its filled states, over all its element's atoms, and its marks are the means around their 10% and 90% points. Its count includes its share of the bonds, so a formally empty shell has one too.", "What a shell has below the lowest energy that is counted, as in the 2s bands of N, O and F, is left out, so its count can be short.", "Energies are from the valence-band top, and states are counted down to −12 eV, or −17 for Ge 4s. A shell may have gaps between its marks, so its centre is a mean and needn't be a level. Weight in a distant band can pull a mark far out, and the centre too.", "The shares of the highest filled and the lowest empty state are means over any states that are degenerate with them. Those within 0.3 eV can differ, since a flatter band nearby can outweigh that state.", "The remaining notes are on the crystal's structure and ground state.", "The gap in r²SCAN is typically 20 to 30% too narrow, by our tests."], "caution": "Some of these results are doubtful; see the notes after them.", "values": {"filled_shells": {"Ge 4s": {"electrons_per_atom": 0.6, "centre_eV": -7.53, "lower_mark_eV": -8.9, "upper_mark_eV": -4.8}, "Ge 4p": {"electrons_per_atom": 1.0, "centre_eV": -4.33, "lower_mark_eV": -6.5, "upper_mark_eV": -2.3}, "O 2p": {"electrons_per_atom": 5.1, "centre_eV": -2.46, "lower_mark_eV": -6.1, "upper_mark_eV": -0.6}}, "shares_within_0.3_eV_of_the_valence_band_top_percent": {"O 2p": 98, "Ge 4p": 1, "the rest": 1}, "shares_within_0.3_eV_of_the_conduction_band_bottom_percent": {"Ge 4s": 30, "O 2p": 15, "Ge 4p": 2, "the rest": 53}, "shares_of_the_highest_filled_state_percent": {"O 2p": 99, "the rest": 1}, "shares_of_the_lowest_empty_state_percent": {"Ge 4s": 30, "O 2p": 12, "Ge 4p": 1, "the rest": 57}}, "structure": {"cell": {"a": 15.944, "b": 4.678, "c": 9.342}, "sites": [["Na", "4a", 0.0457, 0.0258, 0], ["Li", "4a", 0.2368, 0.9628, 0.2145], ["Ge", "4a", 0.098, 0.5094, 0.2717], ["Ge", "4a", 0.0953, 0.4928, 0.6891], ["Ge", "4a", 0.155, 0.9986, 0.48], ["Ge", "4a", 0.2063, 0.5004, 0.9787], ["O", "4a", -0.0035, 0.6583, 0.7175], ["O", "4a", 0.0712, 0.772, 0.395], ["O", "4a", 0.0729, 0.2234, 0.5662], ["O", "4a", 0.1309, 0.3551, 0.8572], ["O", "4a", 0.1429, 0.6718, 0.1141], ["O", "4a", 0.163, 0.2254, 0.3159], ["O", "4a", 0.1638, 0.7654, 0.642], ["O", "4a", 0.2377, 0.7652, 0.3915], ["O", "4a", 0.2416, 0.222, 0.5632]], "relaxed_in": "r²SCAN", "starting_structure": "a measured one from the Crystallography Open Database"}, "ground_state": {"method": "r²SCAN", "program": "our DFT code", "energy_above_hull_meV_per_atom": 0, "magnetic_order": "none"}, "notes_on_the_results": {"notes": ["The rest of the states lies in shells that aren't named, such as most elements' outer s, or in no orbital, as between the atoms. At the conduction-band bottom it is so large that the named shells are a poor description. Most metals' empty p shells aren't projected on, so their neighbours' counts and shares take in part of that weight."]}, "run_times": {"this_property": ["Our DFT code, r²SCAN single point with density of states (60 atoms, 54 k-points, 288-point k-mesh for the density of states): 10 min on 16 vCPUs (Intel Xeon)."]}}